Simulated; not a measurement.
{"formula": "MgCuP", "space_group": "Pnma", "property": "point defect", "of": {"defect": "Ni on Mg's site"}, "method": {"name": "DD-RSH-CAM supercell at one k-point, with the atoms held where r²SCAN left them after a search in PBEsol, and corrected for its size", "program": "VASP 6.6.1, with our DFT code for the band gap and the permittivities, and pydefect 0.10.1 for the correction", "known_error": "Only four levels of V to Ni in semiconductors were checked, which were 0.5 eV from measured ones on average and up to 1.2."}, "notes": ["Charges from +2 to −2 were calculated, in a supercell of 48 atoms whose images lie 9.6 Å apart. There, at one mean-value k-point, away from Γ, VASP relaxed 23 defect structures with PBEsol, and then, with r²SCAN, the best at each charge that the defect held. A relaxation stops, often at its first step in the second functional, once it is predicted to gain under 4 meV more in the first or 8 meV in the second, and that gain is counted. One that runs out of steps may have up to 50 meV left. The size correction (after Kumagai and Oba) uses a static permittivity of 20 to 23 by axis.", "Where Ni has a partly filled d or f shell, its levels are less sure, since its structures and spins are r²SCAN's, and a hybrid too can misplace such a shell.", "An electron that might trap itself beside it wasn't sought. Only the nearest neighbours are listed, so longer bonds may be left out."], "caution": "Some of these results are doubtful; see the notes after them.", "values": {"host_band_gap_eV": 0.5, "stable_charges": [0, -1], "transition_levels": [{"charges": "0/-1", "above_valence_band_eV": 0.23, "below_conduction_band_eV": 0.27}]}, "structure": {"cell": {"a": 6.494, "b": 3.824, "c": 7.089}, "sites": [["Mg", "4c", 0.0311, 0.25, 0.1802], ["Cu", "4c", 0.1253, 0.25, 0.5615], ["P", "4c", 0.2537, 0.25, 0.8785]], "relaxed_in": "r²SCAN", "starting_structure": "a calculated one from the Materials Project"}, "ground_state": {"method": "r²SCAN", "program": "our DFT code", "energy_above_hull_meV_per_atom": 0, "magnetic_order": "none"}, "notes_on_the_results": {"notes": ["VASP then ran DD-RSH-CAM on three of the defect's structures and on the perfect cell, with the atoms held. Those are the states that were stable in r²SCAN or might become so, and the hybrid hasn't tested any other charge. The valence-band top is the perfect cell's highest level, moved by r²SCAN's step from its k-point to the true top, and the gap of 0.5 eV is DD-RSH-CAM's by our DFT code. DD-RSH-CAM's share of exact exchange falls from 100% at short range to 8% at long range, which is the inverse of the crystal's electronic permittivity, and is half way between at 0.4 Å. In our tests DD-RSH-CAM gives Cu₂O its measured gap, but makes those of CuCl, CuBr and CuI 0.5 to 0.8 eV too wide.", "As the Fermi level rises through the gap, the defect's charge goes from 0 to −1. (0/−1) lies 0.23 eV above the valence-band top and 0.27 eV below the conduction-band bottom. No positive state was found to be stable in the gap.", "Counting from the valence-band top, the study from r²SCAN's energies, in HSE06's gap of 0.5 eV, has (0/−1) at 0.13 eV. That puts (0/−1) 0.36 eV below HSE06's conduction-band bottom. Not all of that study's levels are settled.", "At a charge of 0, with two unpaired electrons and 90% of the atoms' spin on one Ni, it has 3 P at 2.29 to 2.37 Å, 3 Cu at 2.54 to 3.21 Å and 1 Mg at 2.63 Å, where Mg had 5 P at 2.58 to 2.75 Å and 6 Cu at 2.77 to 3.14 Å (of which 3 Cu are now 3.01 to 3.62 Å away and 2 P are now 3.45 to 3.51 Å away), and lies 0.9 Å off the site. At a charge of −1, with one unpaired electron and 96% of the atoms' spin on one Ni, it has 3 P at 2.29 to 2.34 Å, 1 Mg at 2.53 Å and 3 Cu at 2.55 Å, where Mg had 5 P at 2.58 to 2.75 Å and 6 Cu at 2.77 to 3.14 Å (of which 3 Cu are now 3.17 to 4.01 Å away and 2 P are now 3.48 to 3.51 Å away), and lies 1.0 Å off the site.", "At a charge of 0, DD-RSH-CAM leaves a force of 1.7 eV/Å, net of any in the perfect cell, on an atom, so that state might gain up to some tenths of an eV by relaxing.", "The remaining notes are on the crystal's structure and ground state.", "In r²SCAN, a gap as narrow as this crystal's is often half the real one, or less."]}, "run_times": {"this_property": ["Our DFT code, r²SCAN DFPT permittivity and Born charges with their ground state (12 atoms, 128 k-points, 432-point k-mesh for the density and further k-points of its own for the field's response): 1.7 min on 16 vCPUs (AMD EPYC).", "Our DFT code, RPA@r²SCAN dielectric matrix at one q-point with its ground state (12 atoms, 2 k-points, 734 empty bands, 150 eV screening cutoff): 17 s on 16 vCPUs (AMD EPYC).", "Our DFT code, DD-RSH-CAM single point (12 atoms, 108 k-points): 78 s on 16 vCPUs (AMD EPYC).", "Our DFT code, DD-RSH-CAM's screened stand-in single point with band energies (12 atoms, 108 k-points, bands at 3 k-points): 1.8 min on 16 vCPUs (AMD EPYC).", "Our DFT code, r²SCAN single point (12 atoms, 54 k-points): 8 s on 4 vCPUs (AMD EPYC).", "Our DFT code, HSE06 single point with band energies (12 atoms, 108 k-points, bands at 3 k-points): 89 s on 16 vCPUs (AMD EPYC).", "Our DFT code, r²SCAN single point with band energies (12 atoms, 108 k-points, bands at 4 k-points): 9 s on 4 vCPUs (AMD EPYC).", "Our DFT code, r²SCAN DFPT Γ-point phonons, permittivity and Born charges with their ground state (12 atoms, 128 k-points, 432-point k-mesh for the density and further k-points of its own for the field's response): 1.9 min on 16 vCPUs (AMD EPYC).", "pydefect, finite-size charge corrections, 29 runs: 2 to 3 s each on 4 vCPUs, summing to 77 s.", "Its runs, timed or not, include those on the perfect crystal, and the semilocal search for the defect's structures."]}}